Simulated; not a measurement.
{"material": "amorphous SiO₂/largely crystalline HfO₂ with an oxide layer of 50% Ca and 50% Dy", "family": "dipole layers between amorphous silica and largely crystalline hafnia", "design": {"dopant": "Ca", "codopant": "Dy", "share": 50}, "added_cations_1e14_per_cm2": {"Ca": 3.63, "Dy": 3.63}, "method": "Learned potentials made this structure. NEP89 quenched the two films, and PET-MAD relaxed them, and then, with every mass set to 25 u, melted the middle of the stack at 5000 K, held it at 3200 K for 4.5 ps, cooled it to 1400 K in 9 ps and then to 100 K, and relaxed it. r²SCAN in our DFT code at 500 eV (PAW, Γ point, dipole correction) then relaxed it for up to 12 steps, towards 0.12 eV/Å. Atoms tagged 0 stayed where the potentials put them, and those tagged 2 moved as one body. The undoped stacks' and crystalline oxides' values were calculated beforehand in our DFT code, with the same PAW files. A threshold shift is the vacuum step of a blank, which is the same stack with a layer of HfO₂, less this stack's. The learned potential is poor for open 4f shells, so it melted Y in place of Dy, and only the DFT relaxation tells the two apart. There Dy is trivalent, with its 4f electrons held in the core, so their levels are left out of the gap.", "check_against_measurements": "This method missed its check: for six elements, differences between mean shifts were 0.32 V off, where 0.25 was allowed and predicting no change gives 0.44. That supports a large change's direction, and not its size. The other quantities are unchecked. No measured shift was compared for Ca. Measured with Dy alone, in other stacks: about −0.25 V from a 1 nm cap, of which an unknown share reached the interface (Van Elshocht et al., Journal of Vacuum Science and Technology B 27, 209, 2009).", "limits": "There is no silicon channel, gate metal or fixed charge, and the layer was put at the interface by hand. The potentials have no explicit long-range electrostatics. PET-MAD's energies favour large dipoles more than r²SCAN's do, so it probably exaggerates differences between layers. The slab's free faces can set its gap. The melt's height is fixed by an assumed volume for each oxide, which the added thickness mostly repeats.", "note": "This is one small glass. Its step scatters from glass to glass by 0.6 to 1.2 V, depending on the layer, so only the mean of many is a prediction. A state's shares are as our DFT code divides it among the atoms, and another division would give other shares.", "caution": "Some of these results are doubtful; see the notes after them.", "zero_of_the_shifts": "The blank only adds HfO₂ to HfO₂, which should shift nothing, yet its vacuum step lies 0.26 ± 0.05 V from that of the stack with no layer, for an unknown cause. So the zero of these shifts is unsure by about that much, and those from the blank were mostly more negative than the measured ones.", "threshold_shift_of_all_cells_V": {"mean": -0.68, "standard_error": 0.082, "cells": 128, "mean_from_the_stack_with_no_layer": -0.415}, "r2SCAN": {"vacuum_step_hafnia_less_silica_eV": -0.395, "slab_gap_eV": 4.379, "highest_filled_state_shares": {"O": 0.95, "Si": 0.0, "Hf": 0.05, "Dy": 0.0, "Ca": 0.0}, "lowest_empty_state_shares": {"O": 0.63, "Si": 0.14, "Hf": 0.02, "Dy": 0.09, "Ca": 0.11}, "threshold_shift_V": -1.149, "largest_force_left_eV_per_angstrom": 0.073, "dopants": {"Ca": {"effective_coordination_number": 5.18, "oxygen_bond_angstrom": 2.371, "share_of_its_oxygens_on_Si": 0.47, "share_of_its_oxygens_on_Hf": 0.58}, "Dy": {"effective_coordination_number": 5.88, "oxygen_bond_angstrom": 2.269, "share_of_its_oxygens_on_Si": 0.36, "share_of_its_oxygens_on_Hf": 0.73}}, "Si_O_Si_bridges": 44, "oxygens_on_one_Si": 9, "O_O_bonds": 0}, "structure_from_the_learned_potentials": {"cell_angstrom": [10.5, 10.5, 29.0], "elements": "O Si Si Si O O O Si O O O O O O O Si O O Si Si O O Si O O Si O O Si O Si O Si O Si O O O Si O O O O O Si Si O O O Si O O O O Si O O Si O O O O O Si O Si O Si Si Si O O O O O Hf O Hf O O Hf Hf Hf Hf Hf O O O Hf O O O O Hf O Hf O O O O O O O O O O O O O Hf O Hf Hf O Hf Hf O O O O Hf Hf O O O Hf O O Hf O Hf Hf Hf O O O Hf O O O O Hf O O O O Dy Ca Ca O O Ca O O Dy Dy O Ca Dy O O O", "tags": "111010100110101011000100100011101000011111101111011010101000010100111010111121111111212121222221221212221222122122211111211122211122221122122121111111111111111111", "positions_angstrom": [[0.802, 7.195, 13.431], [6.08, 9.416, 10.447], [3.47, 7.484, 10.686], [6.634, 8.382, 7.544], [8.094, 0.204, 13.684], [3.826, 2.789, 8.859], [7.029, 8.915, 11.676], [9.465, 2.589, 8.312], [0.504, 2.255, 7.848], [7.125, 4.626, 14.112], [2.316, 7.486, 9.463], [0.215, 10.23, 7.806], [4.504, 8.945, 10.613], [9.564, 5.928, 6.124], [6.119, 0.552, 10.703], [0.152, 10.073, 6.17], [0.08, 1.935, 12.276], [4.755, 4.124, 10.847], [8.408, 1.641, 5.875], [4.251, 2.934, 7.319], [5.741, 6.997, 7.546], [5.071, 0.477, 13.192], [5.97, 5.375, 7.467], [7.142, 5.053, 6.403], [6.808, 5.29, 11.566], [5.689, 0.572, 6.137], [8.088, 7.968, 7.001], [10.138, 7.206, 8.435], [10.098, 1.125, 10.909], [2.875, 6.025, 11.65], [5.742, 5.275, 10.339], [8.391, 1.663, 7.51], [3.668, 3.074, 10.406], [6.766, 9.087, 8.986], [2.854, 0.858, 6.183], [1.548, 0.157, 5.511], [4.211, 0.313, 5.467], [1.027, 0.753, 10.077], [0.701, 7.142, 9.673], [10.028, 3.154, 14.494], [4.852, 6.61, 10.205], [0.789, 9.811, 13.053], [2.184, 3.571, 10.701], [4.683, 4.481, 7.02], [0.944, 8.36, 12.327], [4.939, 9.951, 14.515], [0.883, 4.498, 12.656], [9.353, 2.162, 9.886], [3.076, 2.492, 6.258], [10.197, 3.43, 12.932], [0.654, 5.606, 10.221], [6.43, 4.784, 8.903], [0.187, 8.094, 10.902], [9.149, 4.119, 7.915], [7.271, 4.093, 12.606], [2.651, 0.53, 7.793], [2.568, 8.37, 11.883], [9.586, 7.378, 6.902], [9.504, 0.503, 5.476], [8.792, 3.213, 5.476], [6.974, 1.133, 5.286], [4.016, 1.819, 11.401], [6.045, 9.573, 6.631], [5.558, 1.417, 11.945], [5.433, 1.809, 7.174], [8.686, 4.574, 6.422], [1.376, 7.555, 15.957], [8.293, 9.552, 12.55], [1.668, 4.991, 11.32], [1.196, 0.878, 8.427], [9.178, 10.377, 11.35], [10.424, 8.464, 6.004], [8.497, 2.706, 20.044], [3.331, 2.698, 17.986], [1.462, 2.678, 19.954], [8.422, 6.642, 18.228], [10.201, 1.312, 21.898], [3.188, 4.129, 19.49], [5.02, 7.9, 19.995], [8.428, 5.238, 19.775], [4.996, 1.457, 18.387], [10.222, 4.146, 19.555], [10.057, 9.2, 19.613], [6.699, 9.234, 19.521], [6.701, 5.091, 23.287], [1.438, 5.23, 19.756], [4.953, 9.043, 23.651], [6.794, 0.206, 18.004], [4.953, 7.675, 22.181], [3.449, 8.066, 17.908], [3.197, 3.84, 21.701], [6.701, 6.559, 21.892], [10.205, 3.84, 21.704], [10.201, 5.089, 23.29], [3.199, 1.311, 21.896], [8.546, 1.418, 18.45], [4.948, 3.794, 23.652], [1.454, 9.04, 23.653], [5.014, 10.459, 19.75], [10.2, 6.559, 21.897], [6.767, 8.017, 17.844], [1.453, 3.793, 23.664], [1.45, 0.982, 23.714], [8.451, 0.986, 23.712], [0.01, 0.361, 18.619], [8.448, 6.238, 23.71], [6.708, 3.838, 21.704], [4.952, 0.984, 23.706], [4.983, 5.197, 19.599], [4.952, 2.425, 22.18], [6.709, 9.088, 21.698], [1.453, 1.679, 18.002], [1.451, 7.674, 22.178], [1.45, 6.236, 23.711], [8.452, 7.676, 22.179], [10.047, 7.759, 15.039], [6.138, 8.853, 14.517], [1.351, 1.048, 16.11], [10.037, 5.389, 17.831], [1.479, 8.276, 19.933], [10.201, 10.336, 23.284], [3.397, 9.154, 19.597], [8.388, 10.399, 19.85], [4.947, 2.654, 20.027], [3.203, 6.56, 21.896], [6.704, 10.34, 23.283], [10.203, 9.089, 21.697], [9.561, 9.492, 15.714], [6.702, 4.126, 19.541], [8.368, 7.874, 20.017], [1.45, 2.427, 22.187], [8.453, 2.429, 22.185], [3.2, 10.336, 23.283], [8.456, 3.794, 23.662], [6.706, 2.677, 18.121], [6.804, 5.386, 17.768], [3.2, 5.088, 23.288], [6.705, 1.31, 21.893], [2.876, 0.197, 18.382], [4.953, 6.236, 23.714], [8.455, 9.043, 23.654], [4.929, 6.525, 17.871], [3.2, 9.088, 21.696], [9.986, 8.012, 18.043], [3.491, 9.269, 14.325], [10.143, 2.835, 17.971], [6.726, 6.702, 14.757], [2.906, 6.979, 14.391], [2.841, 0.014, 12.318], [5.068, 0.268, 15.907], [8.824, 3.864, 12.221], [2.549, 9.621, 16.359], [8.846, 8.221, 13.34], [8.595, 6.632, 15.883], [10.15, 0.877, 14.704], [1.415, 6.73, 18.07], [4.887, 6.521, 15.822], [8.725, 3.886, 16.18], [7.405, 10.123, 15.954], [8.578, 1.452, 16.346], [3.211, 5.426, 17.858], [6.456, 2.677, 12.349]]}, "structure_after_r2SCAN": {"cell_angstrom": [10.5, 10.5, 29.0], "elements": "O Si Si Si O O O Si O O O O O O O Si O O Si Si O O Si O O Si O O Si O Si O Si O Si O O O Si O O O O O Si Si O O O Si O O O O Si O O Si O O O O O Si O Si O Si Si Si O O O O O Hf O Hf O O Hf Hf Hf Hf Hf O O O Hf O O O O Hf O Hf O O O O O O O O O O O O O Hf O Hf Hf O Hf Hf O O O O Hf Hf O O O Hf O O Hf O Hf Hf Hf O O O Hf O O O O Hf O O O O Dy Ca Ca O O Ca O O Dy Dy O Ca Dy O O O", "tags": "111010100110101011000100100011101000011111101111011010101000010100111010111121111111212121222221221212221222122122211111211122211122221122122121111111111111111111", "positions_angstrom": [[0.806, 7.255, 13.157], [6.077, 9.468, 10.401], [3.509, 7.561, 10.592], [6.634, 8.382, 7.544], [8.16, 0.213, 13.54], [3.826, 2.789, 8.859], [6.996, 8.923, 11.625], [9.465, 2.589, 8.312], [0.504, 2.255, 7.848], [7.221, 4.59, 13.974], [2.372, 7.504, 9.359], [0.215, 10.23, 7.806], [4.51, 9.019, 10.509], [9.564, 5.928, 6.124], [6.152, 0.596, 10.624], [0.152, 10.073, 6.17], [0.074, 2.003, 12.178], [4.758, 4.208, 10.826], [8.408, 1.641, 5.875], [4.251, 2.934, 7.319], [5.741, 6.997, 7.546], [5.171, 0.592, 13.141], [5.97, 5.375, 7.467], [7.142, 5.053, 6.403], [6.808, 5.406, 11.549], [5.689, 0.572, 6.137], [8.088, 7.968, 7.001], [10.138, 7.206, 8.435], [10.112, 1.117, 10.862], [2.941, 6.099, 11.592], [5.752, 5.342, 10.313], [8.391, 1.663, 7.51], [3.691, 3.132, 10.393], [6.766, 9.087, 8.986], [2.854, 0.858, 6.183], [1.548, 0.157, 5.511], [4.211, 0.313, 5.467], [1.048, 0.766, 10.06], [0.757, 7.192, 9.603], [9.958, 3.242, 14.32], [4.902, 6.692, 10.162], [0.854, 9.924, 12.838], [2.213, 3.645, 10.663], [4.683, 4.481, 7.02], [1.014, 8.475, 12.15], [5.03, 10.087, 14.483], [0.948, 4.554, 12.613], [9.343, 2.156, 9.866], [3.076, 2.492, 6.258], [10.214, 3.527, 12.792], [0.697, 5.687, 10.211], [6.43, 4.784, 8.903], [0.262, 8.246, 10.73], [9.149, 4.119, 7.915], [7.362, 4.132, 12.457], [2.651, 0.53, 7.793], [2.642, 8.448, 11.783], [9.586, 7.378, 6.902], [9.504, 0.503, 5.476], [8.792, 3.213, 5.476], [6.974, 1.133, 5.286], [4.075, 1.89, 11.373], [6.045, 9.573, 6.631], [5.628, 1.478, 11.866], [5.433, 1.809, 7.174], [8.686, 4.574, 6.422], [1.569, 7.351, 15.587], [8.302, 9.548, 12.436], [1.723, 5.071, 11.289], [1.196, 0.878, 8.427], [9.182, 10.358, 11.236], [10.424, 8.464, 6.004], [8.698, 2.682, 19.579], [3.578, 2.636, 17.506], [1.712, 2.614, 19.492], [8.634, 6.607, 17.8], [10.448, 1.277, 21.408], [3.46, 4.051, 19.033], [5.277, 7.879, 19.474], [8.631, 5.199, 19.334], [5.302, 1.438, 17.777], [10.433, 4.127, 19.098], [10.306, 9.148, 19.124], [6.938, 9.241, 19.073], [6.948, 5.056, 22.796], [1.697, 5.139, 19.318], [5.199, 9.008, 23.161], [7.116, 0.234, 17.645], [5.199, 7.64, 21.691], [3.619, 8.029, 17.428], [3.443, 3.806, 21.211], [6.948, 6.524, 21.402], [10.451, 3.805, 21.214], [10.447, 5.055, 22.799], [3.446, 1.276, 21.405], [8.864, 1.364, 18.058], [5.195, 3.759, 23.161], [1.7, 9.005, 23.162], [5.208, 10.436, 19.146], [10.447, 6.524, 21.406], [7.076, 8.107, 17.354], [1.7, 3.758, 23.173], [1.697, 0.948, 23.223], [8.698, 0.951, 23.222], [0.222, 0.296, 18.076], [8.694, 6.203, 23.22], [6.955, 3.804, 21.213], [5.199, 0.949, 23.215], [5.188, 5.196, 19.175], [5.198, 2.39, 21.69], [6.955, 9.053, 21.208], [1.693, 1.705, 17.556], [1.697, 7.64, 21.688], [1.696, 6.201, 23.22], [8.698, 7.642, 21.688], [10.218, 7.663, 14.854], [6.179, 8.957, 14.412], [1.571, 1.159, 15.633], [10.272, 5.405, 17.443], [1.698, 8.2, 19.459], [10.448, 10.302, 22.794], [3.616, 9.134, 19.101], [8.678, 10.353, 19.452], [5.221, 2.642, 19.529], [3.449, 6.525, 21.406], [6.95, 10.305, 22.792], [10.45, 9.054, 21.207], [9.961, 9.492, 15.369], [6.889, 4.098, 19.089], [8.634, 7.842, 19.534], [1.697, 2.392, 21.697], [8.7, 2.394, 21.695], [3.447, 10.301, 22.792], [8.703, 3.759, 23.172], [6.933, 2.735, 17.557], [6.983, 5.406, 17.363], [3.447, 5.054, 22.797], [6.951, 1.276, 21.403], [2.879, 0.1, 17.969], [5.199, 6.202, 23.223], [8.701, 9.008, 23.164], [5.113, 6.516, 17.432], [3.447, 9.053, 21.206], [10.217, 7.995, 17.502], [3.574, 9.424, 14.265], [10.372, 2.811, 17.55], [6.915, 6.803, 14.251], [3.152, 7.0, 14.104], [2.939, 0.099, 12.322], [5.244, 0.483, 15.81], [8.905, 4.012, 11.987], [2.206, 9.53, 16.067], [8.764, 8.192, 13.249], [8.646, 6.63, 15.543], [10.274, 0.981, 14.425], [1.663, 6.633, 17.704], [5.111, 6.537, 15.376], [8.397, 3.768, 15.855], [7.728, 9.924, 15.701], [8.75, 1.367, 15.987], [3.464, 5.362, 17.391], [6.578, 2.728, 12.157]]}, "notes_on_the_results": {"known_limit": "Where our DFT code holds a lanthanide's 4f shell in the core, it uses pslibrary's PAW files with an added f projector. That projector was set by agreement with VASP, so a repeat in VASP isn't wholly independent. "}, "run_times": ["melt and quench of 2 cells with the learned potential PET-MAD, 64 runs (162 atoms): 2,986 to 5,353 s each on 4 vCPUs (AMD EPYC, Intel Xeon).", "r²SCAN relaxation in our DFT code, 128 runs (162 atoms): 137 to 1,012 s each on 16 vCPUs (AMD EPYC, Intel Xeon).", "HSE06 single point in our DFT code, 4 runs (162 atoms): 480 to 729 s each on 16 vCPUs (AMD EPYC)."]}